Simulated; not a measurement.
{"formula": "CoNiAs", "space_group": "Amm2", "property": "electric field gradients and quadrupole couplings", "method": {"name": "r²SCAN", "program": "our DFT code", "known_error": "In our tests on 74 crystals, none a known magnet or with a U, 83 quadrupole couplings lay typically 10% from the measured ones, but small ones can be far off, and in four salts with nearly degenerate d orbitals Fe's Mössbauer splittings were mostly 1.6 to 3 times too large."}, "notes": ["The gradients are for atoms at rest. Vzz is the tensor's principal value of largest size. A coupling is the size of eQVzz/h, for the isotope's tabulated quadrupole moment Q (Stone, IAEA, INDC(NDS)-0833, 2021). A site's number counts its element's sites in the structure's order.", "The gradients are those of the magnetic state, whose order, uneven filling of the orbitals or slight distortion can give a site a gradient or an asymmetry that the structure's symmetry forbids. Where it makes a site's atoms differ, the largest is given. An NQR line leaves out the hyperfine field of that order, which would split it.", "The remaining notes are on the crystal's structure and ground state.", "r²SCAN puts the magnetic metals Cr, Fe and Co too low in energy beside many of their compounds, so one that has been made can seem unstable, most of all where that element is among its competing phases.", "r²SCAN can give a metal moments that are too large, or that the real one lacks, and can choose the wrong order."], "caution": "Some of these results are doubtful; see the notes after them.", "structure": {"cell": {"a": 3.513, "b": 10.291, "c": 6.077}, "sites": [["Co", "2a", 0, 0, 0], ["Co", "4d", 0, 0.2081, 0.4222], ["Ni", "2b", 0.5, 0, 0.3502], ["Ni", "4e", 0.5, 0.126, 0.7366], ["As", "2a", 0, 0, 0.6028], ["As", "4e", 0.5, 0.1673, 0.1099]], "relaxed_in": "r²SCAN", "starting_structure": "a calculated one from the Materials Project"}, "values": {"sites": {"Co1": {"Vzz_1e21_V_per_m2": -4.43, "asymmetry": 0.69, "isotope": "59Co", "quadrupole_coupling_size_MHz": 45.0, "highest_NQR_line_MHz": 9.16}, "Co2": {"Vzz_1e21_V_per_m2": -1.42, "asymmetry": 0.6, "isotope": "59Co", "quadrupole_coupling_size_MHz": 14.5, "highest_NQR_line_MHz": 2.98}, "Ni1": {"Vzz_1e21_V_per_m2": 0.85, "asymmetry": 0.18, "isotope": "61Ni", "quadrupole_coupling_size_MHz": 3.32, "highest_NQR_line_MHz": 1.67}, "Ni2": {"Vzz_1e21_V_per_m2": -1.07, "asymmetry": 0.82, "isotope": "61Ni", "quadrupole_coupling_size_MHz": 4.18, "highest_NQR_line_MHz": 2.31}, "As1": {"Vzz_1e21_V_per_m2": -3.4, "asymmetry": 0.11, "Vzz_axis": "along a", "isotope": "75As", "quadrupole_coupling_size_MHz": 25.6, "highest_NQR_line_MHz": 12.8}, "As2": {"Vzz_1e21_V_per_m2": -4.26, "asymmetry": 0.46, "Vzz_axis": "towards a neighbouring Ni", "isotope": "75As", "quadrupole_coupling_size_MHz": 32.0, "highest_NQR_line_MHz": 16.6}}}, "ground_state": {"method": "r²SCAN", "program": "our DFT code", "energy_above_hull_meV_per_atom": 112, "magnetic_order": "antiferromagnetic"}, "notes_on_the_results": {"notes": ["By Löwdin's projections, As1's p orbital along the axis of Vzz holds 1.33 electrons, and the two across it 1.30 each on average; As2's p orbital along the axis of Vzz holds 1.32 electrons, and the two across it 1.30 each on average. These counts move charge from anions to cations, so they compare only between sites with like neighbours, and to about 0.03 electron. In our tests an imbalance of under 0.2 electron followed the gradient poorly.", "The gradient at Ni1 and Ni2 is less sure than the known error says. In our repeats of gradients over 0.3 × 10²¹ V/m² that passed our other checks, our DFT code's and VASP's sizes differed by over a quarter at 17 of 48 sites of Ni and 12 of 44 of Ir, against 4% of all others.", "At Co1, Co2, Ni1 and Ni2, a coarser mesh of k-points may change the gradient by up to a quarter, or by 0.04 × 10²¹ V/m² where it is small.", "Where the asymmetry is near 1, Vzz's sign and axis say little.", "The remaining notes are on the crystal's structure and ground state.", "The crystal's relaxation began in space group P-62m with 9 atoms in the primitive cell, and didn't keep that symmetry.", "Another structure of this formula, one from OQMD in space group P4/nmm, lies 40 meV per atom below the crystal."]}, "run_times": {"this_property": ["Our DFT code, r²SCAN single point with electric field gradients, 2 runs (18 atoms, spin-polarised): 2.6 min (1,024 k-points) and 2.8 min (384 k-points) on 16 vCPUs (AMD EPYC).", "Our DFT code, r²SCAN single point (18 atoms, 384 k-points, spin-polarised): 3.1 min on 16 vCPUs (AMD EPYC).", "Together these used 2.3 vCPU-hours."]}}